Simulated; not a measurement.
{"formula": "Pt4AgZn8", "space_group": "Pmm2", "property": "Bader charges", "method": {"name": "r²SCAN, with Bader's analysis of the density", "program": "our DFT code", "known_error": "In our tests on over 100 crystals, our DFT code's and VASP's mean charges of an element differed by 0.01 e in the median, and by about 0.3 e at most, in perchlorates, where our DFT code's match a calculation with all the electrons."}, "notes": ["Sites are numbered by element in the order of the structure's list, and are given only where an element's atoms differ by 0.05 e or more.", "A Bader charge is not an oxidation state: in a salt it's usually smaller, and in an alloy it also counts how the atoms share the space.", "Our own script averages the atoms' charges, and gives any maximum of the density on a bond between two like atoms of a non-metal or metalloid to those atoms.", "Electrons between the atoms, as in an electride, count as an atom's unless the density has a maximum there.", "The values leave out spin–orbit coupling."], "values": {"mean_charges_e": {"Pt": -0.85, "Ag": -0.06, "Zn": 0.43}, "charges_of_unlike_sites_e": {"Pt1": -0.89, "Pt2": -0.88, "Pt3": -0.92, "Pt4": -0.69, "Zn1": 0.41, "Zn2": 0.52, "Zn3": 0.54, "Zn4": 0.16, "Zn5": 0.53, "Zn6": 0.29, "Zn7": 0.57, "Zn8": 0.43}, "mean_basin_volumes_Å3": {"Pt": 19.8, "Ag": 16.9, "Zn": 12.1}}, "structure": {"cell": {"a": 2.796, "b": 4.277, "c": 16.151}, "sites": [["Pt", "1a", 0, 0, 0], ["Pt", "1b", 0, 0.5, 0.185], ["Pt", "1c", 0.5, 0, 0.4208], ["Pt", "1d", 0.5, 0.5, 0.6193], ["Ag", "1a", 0, 0, 0.7218], ["Zn", "1a", 0, 0, 0.2813], ["Zn", "1a", 0, 0, 0.5653], ["Zn", "1b", 0, 0.5, 0.476], ["Zn", "1b", 0, 0.5, 0.8155], ["Zn", "1c", 0.5, 0, 0.1378], ["Zn", "1c", 0.5, 0, 0.8667], ["Zn", "1d", 0.5, 0.5, 0.0289], ["Zn", "1d", 0.5, 0.5, 0.3263]], "relaxed_in": "r²SCAN", "starting_structure": "a calculated one from the Alexandria database"}, "ground_state": {"method": "r²SCAN", "program": "our DFT code", "energy_above_hull_meV_per_atom": 93, "magnetic_order": "none"}, "run_times": {"this_property": ["Our DFT code, r²SCAN single point with Bader charges (13 atoms, 432 k-points): 16 s on 16 vCPUs (AMD EPYC)."]}}